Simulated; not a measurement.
{"material": "amorphous SiO₂/largely crystalline HfO₂ with an oxide layer of 75% Sn and 25% Tc", "family": "dipole layers between amorphous silica and largely crystalline hafnia", "design": {"dopant": "Tc", "codopant": "Sn", "share": 75}, "added_cations_1e14_per_cm2": {"Sn": 5.44, "Tc": 1.81}, "method": "Learned potentials made this structure. NEP89 quenched the two films, and PET-MAD relaxed them, and then, with every mass set to 25 u, melted the middle of the stack at 5000 K, held it at 3200 K for 4.5 ps, cooled it to 1400 K in 9 ps and then to 100 K, and relaxed it. r²SCAN at 500 eV (PAW, Γ point, dipole correction) then relaxed it for up to 12 steps, towards 0.12 eV/Å. Atoms tagged 0 stayed where the potentials put them, and those tagged 2 moved as one body. The undoped stacks' and crystalline oxides' values were calculated beforehand in the DFT code, with the same PAW files. A threshold shift is the vacuum step of a blank, which is the same stack with a layer of HfO₂, less this stack's. In trials with Tc alone, no chain of bonds joined the silica to the hafnia in 8 of 11 cells. The shift of such a cell is that of two separate faces with the oxide between them, and not of a bonded gate stack.", "check_against_measurements": "This method missed its check: for six elements, differences between mean shifts were 0.32 V off, where 0.25 was allowed and predicting no change gives 0.44. That supports a large change's direction, and not its size. The other quantities are unchecked. No measured shift was compared for Sn. No measured shift was compared for Tc.", "limits": "There is no silicon channel, gate metal or fixed charge, and the layer was put at the interface by hand. The potentials have no explicit long-range electrostatics. PET-MAD's energies favour large dipoles more than r²SCAN's do, so it probably exaggerates differences between layers. The slab's free faces can set its gap. The melt's height is fixed by an assumed volume for each oxide, which the added thickness mostly repeats.", "note": "This is one small glass. Its step scatters from glass to glass by 0.6 to 1.2 V, depending on the layer, so only the mean of many is a prediction. A state's shares are as the DFT code divides it among the atoms, and another division would give other shares.", "zero_of_the_shifts": "The blank only adds HfO₂ to HfO₂, which should shift nothing, yet its vacuum step lies 0.26 ± 0.05 V from that of the stack with no layer, for an unknown cause. So the zero of these shifts is unsure by about that much, and those from the blank were mostly more negative than the measured ones.", "threshold_shift_of_all_cells_V": {"mean": 0.016, "standard_error": 0.079, "cells": 110, "mean_from_the_stack_with_no_layer": 0.303}, "r2SCAN": {"vacuum_step_hafnia_less_silica_eV": -0.902, "slab_gap_eV": 0.514, "highest_filled_state_shares": {"O": 0.94, "Si": 0.0, "Hf": 0.06, "Sn": 0.0, "Tc": 0.0}, "lowest_empty_state_shares": {"O": 0.45, "Si": 0.01, "Hf": 0.02, "Sn": 0.01, "Tc": 0.51}, "threshold_shift_V": -0.516, "largest_force_left_eV_per_angstrom": 0.052, "dopants": {"Sn": {"effective_coordination_number": 4.91, "oxygen_bond_angstrom": 2.005, "share_of_its_oxygens_on_Si": 0.41, "share_of_its_oxygens_on_Hf": 0.59}, "Tc": {"effective_coordination_number": 4.23, "oxygen_bond_angstrom": 1.746, "share_of_its_oxygens_on_Si": 0.11, "share_of_its_oxygens_on_Hf": 0.33}}, "Si_O_Si_bridges": 41, "oxygens_on_one_Si": 14, "O_O_bonds": 0}, "structure_from_the_learned_potentials": {"cell_angstrom": [10.5, 10.5, 30.0], "elements": "O O O O O O Si O O O O O Si Si O O Si O O Si O O Si Si O O O Si O Si Si O O O O O Si O O O Si O O Si Si Si O Si Si Si Si Si O O Si Si O O O O O Si O O Si O O O O O O O Hf O Hf Hf O Hf Hf Hf O Hf O O O O O O O Hf Hf O Hf Hf O O O O Hf O O O Hf O O O O Hf O O O O O Hf O O O Hf Hf Hf O Hf O O O Hf Hf O O O O O O O O O O Hf Hf O O O Hf O O Sn O O Sn O O O O O Sn O O O Tc O Tc O O Sn O O Sn O O O Sn", "tags": "110111010000111101000011111101010110011010100010111110011111100110000001211121212222122121212111212211212112111221112111122221221122122221211122111111111111111111111111111", "positions_angstrom": [[9.423, 4.962, 13.311], [3.473, 9.617, 13.061], [5.738, 10.232, 6.2], [7.592, 6.62, 12.341], [10.091, 6.654, 11.522], [4.747, 1.472, 10.385], [6.43, 6.566, 7.428], [1.437, 0.662, 17.351], [1.25, 0.537, 7.313], [0.655, 1.933, 5.192], [3.642, 8.702, 6.638], [6.142, 5.999, 8.95], [3.759, 5.595, 14.962], [5.03, 6.7, 9.946], [10.058, 1.325, 8.989], [5.51, 7.675, 13.428], [0.728, 7.141, 7.829], [2.251, 1.812, 9.372], [9.621, 7.134, 5.282], [8.644, 1.46, 8.167], [10.139, 5.967, 7.586], [3.02, 0.403, 5.52], [3.304, 4.795, 11.916], [0.53, 0.865, 13.32], [8.21, 0.934, 11.105], [6.626, 3.04, 11.353], [9.677, 9.159, 10.827], [2.166, 0.46, 15.976], [0.461, 9.756, 5.087], [6.568, 7.882, 12.255], [0.999, 1.764, 8.349], [4.188, 5.72, 10.926], [2.16, 6.698, 7.176], [0.842, 7.467, 9.406], [2.928, 4.497, 16.023], [4.944, 6.432, 6.713], [1.363, 0.512, 5.696], [7.708, 2.442, 9.042], [9.638, 0.062, 13.088], [7.773, 0.113, 7.941], [3.545, 0.792, 9.546], [8.379, 9.39, 5.77], [5.326, 5.498, 15.25], [7.14, 9.61, 6.827], [4.124, 10.233, 6.577], [3.674, 7.267, 7.349], [5.389, 1.493, 13.054], [10.28, 2.947, 6.177], [0.283, 7.953, 10.833], [8.746, 10.091, 11.814], [2.466, 9.71, 11.834], [7.971, 2.479, 10.642], [9.509, 7.536, 13.972], [0.056, 8.493, 7.233], [9.87, 8.713, 5.781], [5.204, 2.331, 11.688], [1.509, 0.497, 12.088], [1.558, 8.369, 11.735], [5.643, 2.597, 16.4], [7.455, 9.244, 12.298], [0.408, 2.463, 13.342], [9.252, 5.818, 6.23], [8.962, 2.128, 6.715], [5.795, 7.808, 10.829], [9.114, 6.454, 12.81], [9.746, 4.379, 5.586], [3.961, 7.389, 8.944], [6.796, 8.162, 7.491], [7.65, 5.815, 6.635], [4.055, 0.388, 8.071], [0.745, 3.134, 7.493], [3.11, 9.97, 10.368], [5.21, 6.668, 23.383], [3.3, 1.658, 15.777], [3.206, 7.981, 17.461], [4.063, 3.245, 17.404], [5.21, 2.784, 24.856], [6.359, 6.342, 16.798], [3.46, 4.08, 24.486], [3.505, 2.92, 20.746], [1.71, 2.784, 24.858], [6.961, 9.331, 24.484], [10.46, 0.301, 23.098], [6.96, 2.83, 22.902], [3.63, 7.005, 19.325], [5.213, 8.036, 24.854], [5.21, 10.476, 24.908], [10.499, 1.842, 19.312], [3.458, 2.829, 22.901], [1.679, 0.447, 19.343], [3.46, 9.33, 24.484], [8.959, 0.875, 17.266], [6.958, 4.08, 24.486], [8.692, 5.773, 19.505], [9.908, 8.586, 16.561], [10.48, 9.796, 19.235], [3.46, 0.302, 23.094], [3.384, 1.958, 18.881], [8.708, 6.666, 23.384], [10.464, 8.08, 22.897], [9.128, 4.302, 20.765], [8.743, 1.706, 21.275], [10.46, 9.328, 24.485], [1.795, 1.668, 21.179], [3.461, 5.552, 23.097], [1.871, 6.464, 17.611], [5.24, 6.888, 21.309], [1.71, 6.666, 23.382], [2.967, 9.516, 15.988], [5.318, 4.88, 17.726], [4.007, 3.361, 11.952], [8.711, 8.035, 24.855], [8.71, 10.477, 24.913], [8.837, 0.644, 19.486], [0.242, 3.003, 16.147], [1.771, 7.016, 21.221], [10.461, 2.828, 22.904], [6.804, 8.268, 20.795], [10.446, 8.438, 20.75], [3.469, 8.485, 20.772], [5.102, 4.152, 21.093], [5.211, 1.417, 23.383], [3.461, 8.079, 22.899], [1.71, 5.226, 24.909], [5.21, 5.226, 24.911], [6.875, 2.852, 20.767], [1.71, 1.416, 23.386], [8.712, 2.785, 24.859], [6.806, 7.004, 19.115], [5.172, 1.724, 21.277], [8.706, 5.226, 24.912], [6.959, 5.552, 23.096], [1.73, 9.544, 21.01], [6.964, 8.081, 22.898], [1.71, 8.034, 24.853], [6.963, 0.304, 23.096], [1.711, 10.475, 24.911], [5.214, 5.549, 19.716], [10.459, 4.08, 24.488], [5.226, 9.401, 20.662], [3.405, 4.439, 19.158], [8.588, 6.945, 21.203], [8.712, 1.417, 23.387], [10.458, 5.552, 23.098], [10.44, 6.946, 19.439], [1.74, 5.76, 19.62], [7.145, 1.626, 19.247], [3.282, 5.299, 13.458], [0.994, 4.826, 16.774], [1.726, 4.247, 21.017], [10.467, 5.911, 15.541], [2.985, 9.404, 18.839], [9.261, 3.409, 10.864], [8.335, 2.108, 14.88], [0.1, 3.942, 12.144], [8.24, 3.546, 17.189], [7.021, 4.534, 19.6], [8.508, 6.195, 17.271], [9.23, 7.263, 15.833], [8.442, 9.464, 20.589], [9.081, 2.353, 16.37], [0.368, 4.523, 18.617], [7.49, 7.469, 15.45], [0.114, 3.056, 20.868], [5.104, 7.818, 16.982], [1.765, 4.649, 11.421], [4.339, 8.719, 14.573], [3.231, 7.113, 15.295], [5.656, 10.028, 15.232], [1.124, 0.399, 14.743], [5.19, 1.37, 14.975]]}, "structure_after_r2SCAN": {"cell_angstrom": [10.5, 10.5, 30.0], "elements": "O O O O O O Si O O O O O Si Si O O Si O O Si O O Si Si O O O Si O Si Si O O O O O Si O O O Si O O Si Si Si O Si Si Si Si Si O O Si Si O O O O O Si O O Si O O O O O O O Hf O Hf Hf O Hf Hf Hf O Hf O O O O O O O Hf Hf O Hf Hf O O O O Hf O O O Hf O O O O Hf O O O O O Hf O O O Hf Hf Hf O Hf O O O Hf Hf O O O O O O O O O O Hf Hf O O O Hf O O Sn O O Sn O O O O O Sn O O O Tc O Tc O O Sn O O Sn O O O Sn", "tags": "110111010000111101000011111101010110011010100010111110011111100110000001211121212222122121212111212211212112111221112111122221221122122221211122111111111111111111111111111", "positions_angstrom": [[9.492, 5.041, 13.316], [3.465, 9.649, 13.057], [5.738, 10.232, 6.2], [7.569, 6.636, 12.352], [10.057, 6.707, 11.455], [4.745, 1.487, 10.386], [6.43, 6.566, 7.428], [1.488, 0.814, 17.347], [1.25, 0.537, 7.313], [0.655, 1.933, 5.192], [3.642, 8.702, 6.638], [6.142, 5.999, 8.95], [3.798, 5.665, 14.969], [5.035, 6.709, 9.944], [10.059, 1.329, 8.991], [5.517, 7.745, 13.428], [0.728, 7.141, 7.829], [2.253, 1.821, 9.366], [9.621, 7.134, 5.282], [8.644, 1.46, 8.167], [10.139, 5.967, 7.586], [3.02, 0.403, 5.52], [3.316, 4.822, 11.93], [0.525, 0.897, 13.321], [8.216, 0.985, 11.121], [6.612, 3.086, 11.324], [9.686, 9.223, 10.806], [2.189, 0.555, 15.966], [0.461, 9.756, 5.087], [6.562, 7.919, 12.242], [0.999, 1.764, 8.349], [4.202, 5.739, 10.938], [2.16, 6.698, 7.176], [0.856, 7.502, 9.394], [2.96, 4.58, 16.04], [4.944, 6.432, 6.713], [1.363, 0.512, 5.696], [7.717, 2.457, 9.034], [9.637, 0.083, 13.1], [7.773, 0.113, 7.941], [3.547, 0.804, 9.543], [8.379, 9.39, 5.77], [5.361, 5.58, 15.275], [7.14, 9.61, 6.827], [4.124, 10.233, 6.577], [3.674, 7.267, 7.349], [5.416, 1.548, 13.051], [10.28, 2.947, 6.177], [0.28, 8.009, 10.804], [8.754, 10.134, 11.811], [2.453, 9.741, 11.835], [7.962, 2.517, 10.634], [9.497, 7.603, 13.902], [0.056, 8.493, 7.233], [9.87, 8.713, 5.781], [5.202, 2.363, 11.676], [1.506, 0.534, 12.092], [1.536, 8.405, 11.739], [5.674, 2.678, 16.386], [7.474, 9.262, 12.276], [0.372, 2.496, 13.329], [9.252, 5.818, 6.23], [8.962, 2.128, 6.715], [5.798, 7.83, 10.814], [9.108, 6.491, 12.743], [9.746, 4.379, 5.586], [3.961, 7.389, 8.944], [6.796, 8.162, 7.491], [7.65, 5.815, 6.635], [4.055, 0.388, 8.071], [0.745, 3.134, 7.493], [3.101, 9.988, 10.37], [5.259, 6.788, 23.401], [3.328, 1.737, 15.722], [3.255, 8.093, 17.477], [4.114, 3.34, 17.418], [5.258, 2.904, 24.875], [6.39, 6.426, 16.84], [3.508, 4.2, 24.505], [3.556, 3.025, 20.769], [1.759, 2.904, 24.877], [7.01, 9.451, 24.502], [10.509, 0.421, 23.116], [7.008, 2.95, 22.92], [3.697, 7.128, 19.323], [5.261, 8.156, 24.872], [5.258, 10.596, 24.927], [10.546, 1.97, 19.325], [3.507, 2.949, 22.92], [1.718, 0.556, 19.342], [3.509, 9.45, 24.502], [8.998, 1.071, 17.268], [7.006, 4.2, 24.504], [8.745, 5.872, 19.546], [9.828, 8.753, 16.417], [10.521, 9.916, 19.233], [3.509, 0.422, 23.113], [3.454, 2.073, 18.882], [8.757, 6.786, 23.402], [10.512, 8.2, 22.916], [9.19, 4.413, 20.783], [8.794, 1.82, 21.284], [10.509, 9.448, 24.504], [1.85, 1.781, 21.186], [3.51, 5.673, 23.115], [1.924, 6.568, 17.632], [5.292, 7.004, 21.32], [1.758, 6.786, 23.4], [2.977, 9.6, 15.994], [5.359, 4.974, 17.744], [3.989, 3.375, 11.94], [8.759, 8.155, 24.873], [8.758, 10.597, 24.932], [8.88, 0.775, 19.499], [0.204, 3.206, 16.09], [1.824, 7.128, 21.227], [10.51, 2.948, 22.922], [6.852, 8.38, 20.811], [10.487, 8.563, 20.766], [3.519, 8.595, 20.793], [5.134, 4.271, 21.114], [5.26, 1.537, 23.402], [3.51, 8.199, 22.918], [1.758, 5.346, 24.928], [5.258, 5.346, 24.929], [6.916, 2.966, 20.79], [1.759, 1.536, 23.404], [8.76, 2.905, 24.877], [6.844, 7.108, 19.092], [5.219, 1.842, 21.277], [8.755, 5.346, 24.931], [7.007, 5.672, 23.115], [1.77, 9.657, 21.014], [7.012, 8.201, 22.917], [1.758, 8.154, 24.871], [7.011, 0.424, 23.114], [1.76, 10.595, 24.93], [5.25, 5.666, 19.75], [10.508, 4.2, 24.506], [5.274, 9.506, 20.66], [3.431, 4.56, 19.176], [8.625, 7.054, 21.209], [8.761, 1.537, 23.405], [10.506, 5.672, 23.117], [10.486, 7.065, 19.458], [1.772, 5.869, 19.639], [7.204, 1.772, 19.249], [3.324, 5.318, 13.475], [1.038, 4.957, 16.788], [1.752, 4.36, 21.018], [10.506, 6.111, 15.601], [3.021, 9.512, 18.839], [9.243, 3.475, 10.854], [8.275, 2.259, 14.89], [0.101, 3.965, 12.123], [8.207, 3.724, 17.186], [7.063, 4.661, 19.638], [8.546, 6.372, 17.228], [9.198, 7.376, 15.739], [8.484, 9.579, 20.593], [9.052, 2.539, 16.357], [0.364, 4.66, 18.606], [7.475, 7.571, 15.4], [0.162, 3.154, 20.9], [5.143, 7.914, 16.943], [1.765, 4.71, 11.453], [4.345, 8.785, 14.58], [3.246, 7.175, 15.284], [5.672, 10.1, 15.202], [1.123, 0.472, 14.752], [5.219, 1.444, 14.972]]}, "run_times": ["melt and quench of 2 cells with the learned potential PET-MAD, 64 runs (171 atoms): 4,347 to 7,940 s each on 4 vCPUs (AMD EPYC).", "r²SCAN relaxation, 126 runs (171 atoms): 133 to 1,594 s each on 16 vCPUs (AMD EPYC, Intel Xeon).", "HSE06 single point, 4 runs (171 atoms): 742 to 1,314 s each on 16 vCPUs (AMD EPYC)."]}